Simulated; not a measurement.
{"formula": "Nb4N3", "space_group": "I4/mmm", "property": "lattice thermal conductivity", "of": {"temperature_K": 300}, "method": {"name": "the phonons' Boltzmann equation with three-phonon, four-phonon and isotope scattering but none by electrons, and wave-like tunnelling between branches, on forces from r²SCAN", "program": "The DFT code, phono3py 4.13 and FourPhonon 1.3, with our own scripts for the force constants", "known_error": "In our test on six metals, against the lattice's part in published calculations that have the electrons' scattering, three came within 15% and three were about 2 to 4 times too high, and four carbides and nitrides that we checked for their high values were 4 to 9 times too high."}, "notes": ["The conductivity is a mean over directions, for the perfect lattice as it is at 0 K, whether or not that survives to this temperature.", "The force constants were fitted to the forces in 98 randomly displaced supercells, without the long-range forces of Born charges, which need a gap.", "In r²SCAN the crystal has no gap, or one of under 0.1 eV. Heat that electrons carry, which is most of a good metal's, is left out, and so is their scattering of phonons. In our test, InAs, InSb and black phosphorus, whose calculated gaps are under 0.1 eV, came within 13% of their measured conductivities. Cu, TiC and θ-TaN came within 15% of the lattice's part in published calculations that have that scattering, but W was 4 times as high. Al was about 2 to 3.5 times as high as published even without it. TiN, HfN, TaC and NbC, which were checked for their high values, were 4 to 9 times as high as published lattice parts.", "The strongest bonds set the cubic forces' share, which says little of a loosely held atom.", "The carriers' medians are weighted by the heat that each mode carries, and that of the free path needn't be the product of the other two. These medians follow whichever modes still carry the heat, so more scattering can raise them.", "Branches are counted from the lowest at each wavevector.", "The phonons' mesh has 1,694 wavevectors, and a listed mode's share of the heat is that of all its equivalent wavevectors together. The modes nearest Γ also stand for the longer waves that the mesh misses, so their shares, and those of the lowest frequencies, depend on the mesh. The four-phonon rates are sampled at random, so the lifetime and share of a mode that is scattered mostly that way can be far off.", "Tunnelling between branches is in the conductivity, and is left out of the shares of the heat and of the medians. Tunnelling isn't calculated again for any figure in grains, with one isotope or without four-phonon scattering.", "The grains' walls are taken to scatter every phonon.", "The heat capacity and the diffusivity too are the vibrations' alone.", "The supercells' electrons are smeared by 0.2 eV, which weakens any anomaly that comes from the Fermi surface.", "Wavevectors q are in the reciprocal axes of the conventional cell."], "caution": "Some of these results are doubtful; see the notes after them.", "values": {"conductivity_W_per_m_K": 32, "conductivity_by_axis_W_per_m_K": {"a": 35, "b": 35, "c": 26}, "isotopically_pure_conductivity_W_per_m_K": 33, "conductivity_in_100_nm_grains_W_per_m_K": 22, "lattice_thermal_diffusivity_mm2_per_s": 12, "isochoric_heat_capacity_MJ_per_m3_K": 2.76, "heat_carriers": {"median_free_path_nm": 36, "median_speed_km_per_s": 2.4, "median_lifetime_ps": 16, "percent_of_heat_capacity_that_carries_half_the_heat": 11}, "frequency_below_which_heat_is_carried_cm-1": {"50%": 152, "90%": 520}, "percent_of_heat_by_frequency_cm-1": {"0 to 100": 22, "100 to 200": 49, "200 to 300": 12, "300 to 400": 0, "400 to 500": 6, "500 to 600": 11}, "percent_of_heat_by_branch": {"1": 18, "2": 15, "3": 8, "4": 5, "5": 5, "6": 3, "7 to 21": 47}, "modes_that_carry_the_most_heat": [{"branch": 3, "at": "q = (1/11, 0, 1/7)", "equivalent_wavevectors": 8, "frequency_cm-1": 67, "speed_km_per_s": 7.2, "lifetime_ps": 21, "percent_of_heat": 1.4}, {"branch": 3, "at": "q = (1/11, 0, 0)", "equivalent_wavevectors": 4, "frequency_cm-1": 59, "speed_km_per_s": 8.0, "lifetime_ps": 21, "percent_of_heat": 1.0}, {"branch": 3, "at": "q = (1/11, 1/11, 1/7)", "equivalent_wavevectors": 8, "frequency_cm-1": 82, "speed_km_per_s": 6.7, "lifetime_ps": 18, "percent_of_heat": 0.9}, {"branch": 2, "at": "q = (1/11, 0, 0)", "equivalent_wavevectors": 4, "frequency_cm-1": 28, "speed_km_per_s": 4.0, "lifetime_ps": 71, "percent_of_heat": 0.8}, {"branch": 1, "at": "q = (1/11, 0, 1/7)", "equivalent_wavevectors": 8, "frequency_cm-1": 34, "speed_km_per_s": 3.8, "lifetime_ps": 47, "percent_of_heat": 0.8}, {"branch": 3, "at": "q = (1/11, 1/11, 0)", "equivalent_wavevectors": 4, "frequency_cm-1": 76, "speed_km_per_s": 7.3, "lifetime_ps": 23, "percent_of_heat": 0.7}, {"branch": 1, "at": "q = (1/11, 0, 0)", "equivalent_wavevectors": 4, "frequency_cm-1": 24, "speed_km_per_s": 3.4, "lifetime_ps": 77, "percent_of_heat": 0.7}, {"branch": 1, "at": "q = (0, 0, 1/7)", "equivalent_wavevectors": 2, "frequency_cm-1": 20, "speed_km_per_s": 3.5, "lifetime_ps": 180, "percent_of_heat": 0.6}], "heat_capacity_weighted_anharmonic_linewidth_percent_of_frequency": 0.26, "cubic_forces_at_classical_thermal_displacements_percent_of_harmonic": 14, "four_phonon_percent_of_heat_carrying_phonons_scattering": 40, "tunnelling_percent_of_conductivity": 1}, "structure": {"cell": {"a": 4.397, "c": 8.61}, "sites": [["Nb", "4c", 0, 0.5, 0], ["Nb", "4e", 0, 0, 0.2596], ["N", "2a", 0, 0, 0], ["N", "4d", 0, 0.5, 0.25]], "relaxed_in": "r²SCAN", "starting_structure": "a calculated one from the Materials Project"}, "ground_state": {"method": "r²SCAN", "program": "dft", "energy_above_hull_meV_per_atom": 80, "magnetic_order": "none"}, "notes_on_the_results": {"notes": ["Its phonons live so long that scattering by electrons, which is left out, may well dominate. So the conductivity may be several times too high, and fall too fast with temperature.", "The conductivity would be 155% higher without four-phonon scattering, and 6% lower in the relaxation-time approximation. The rise without four-phonon scattering is more than those collisions' share suggests, partly since it rests on modes with little other scattering, which are sampled coarsely.", "Our own correction for the longest sound waves, which phono3py's mesh samples poorly, gives 4% of the conductivity.", "A separate calculation of its harmonic spectrum, by frozen waves, found no imaginary mode at its own wavevectors."]}, "run_times": {"this_property": ["Drawing of randomly displaced supercells: 1 s on 4 vCPUs (Intel Xeon).", "r²SCAN single point, 98 runs: from 7 s (21 atoms, 60 k-points) to 40 s (35 atoms, 112 k-points) on 16 vCPUs (AMD EPYC), summing to 27 min.", "r²SCAN single point, 4 runs (21 atoms, 54 k-points): 28 to 30 s each on 4 vCPUs (AMD EPYC), summing to 1.9 min.", "phono3py and FourPhonon, phonon Boltzmann transport with three-phonon scattering and randomly sampled four-phonon processes, after a fit of force constants to given forces (7 atoms, 1,694 three-phonon q-points): 5.5 min on 16 vCPUs (Intel Xeon).", "Together these used 8.8 vCPU-hours."]}}